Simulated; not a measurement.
{"title": "A matched pair for the selective deposition of Mo: MoCl₅, with pyridine as the inhibitor, on Mo(110) and on Si₃N₄", "precursor": "MoCl₅ [molybdenum pentachloride]", "inhibitor": "pyridine", "co-reactant": "H₂ [hydrogen]", "series": ["Selective deposition: each precursor, after pyridine, on two surfaces. The first is bare Mo(110), and the second is amorphous Si₃N₄ with 4.3 NH₂ and 4.3 NH per nm²", "Selective deposition: MoCl₅ [molybdenum pentachloride], after each inhibitor, on two surfaces. The first is bare Mo(110), and the second is amorphous Si₃N₄ with 4.3 NH₂ and 4.3 NH per nm²", "Selective deposition: MoCl₅ [molybdenum pentachloride], after pyridine, on two surfaces. The first is bare Mo(110), and the second is each member in turn"], "method": "Plane-wave PAW DFT, on periodic slabs. Learned potentials quenched any glass and proposed the poses and paths, and r²SCAN+rVV10 refined the lowest, so it gives the structures, bond lengths and charges. The other functionals' energies are single points on those structures, with hybrids only where the slab has a gap. A lower pose or path may exist, and only a few sorts of first reaction were searched. On a layer those were up to three sorts at what is left of the surface, and one attack on the inhibitor.", "known_errors": "Such calculations failed our test of whether they predict a measured selectivity. A kinetic rule, which we fixed beforehand, turned their energies into a call of growth on one surface, on the other, or with no selectivity. It was right for 22 of 50 published cases (44%), where always saying “no selectivity” is right for 25. Of the 25 selective cases it got 6 and had 3 backwards, and it called 9 of the other 25 selective. Where all the functionals agreed it was right for 19 of 38. On 24 further cases it got 11, as does that same guess. This tests the slabs, the energies and that rule together, and says nothing of any one energy's accuracy. The simpler comparisons of rates that are given here weren't tested themselves, and neither they nor the methods' agreement should be read as a forecast of whether or where a film grows. Each surface is one small, ideal patch, which is taken to stay as it is. A rate is that of the most reactive site that was found, however scarce, so a face with few such sites can seem as reactive as one with many. Steps, grain boundaries, dirt, later reactions, the precursor's decomposition in the gas and the growth of nuclei are left out, so a ratio of first steps' rates isn't a film's selectivity. This method's transition states missed our check against measurements: r²SCAN+rVV10 put 18 of 19, mostly of small molecules on silicon and metals, lower against the gas than experiments do, and was off by 0.38 eV on average (76% of their mean size, or 3.7 decades in a rate at 250 °C), and rev-vdW-DF2 by 0.30 eV (59%). A second check judged r²SCAN+rVV10's mean errors by pass marks that we fixed beforehand. Its measurements are mostly of small molecules, and its desorptions mostly of weakly bound ones, near 200 K. The 55 free-energy barriers to desorption from metals were 22% off, mostly too high, which passes, but is no better than guessing one value for all (rev-vdW-DF2 was 30% off, mostly too low, and misses). Without Au and Ag r²SCAN+rVV10's error is 32%, which would miss. The 31 on bare oxides and graphite were 18% off, which passes (rev-vdW-DF2 was 29% off, and misses). The 20 prefactors of desorption were 1.5 decades off, mostly too high, which only just passes, but is no better than guessing one value for all. The 16 free-energy barriers to a first reaction on metals were 26% off, mostly too low, which misses (rev-vdW-DF2 was 26% off, mostly too low, and misses). The 14 free-energy barriers to a layer's decomposition on metals were 51% off, mostly too high, which misses, and is no better than guessing one value for all (rev-vdW-DF2 was 50% off, and misses). The worst was four times too high, in a perfect layer that left its fragments no free site, and 3 more layers gave no value. The 10 chances that a precursor reacts at a collision were 4.2 decades off, too high in 8, which misses, and is no better than guessing one value for all (rev-vdW-DF2 was 4.0 decades off, too high in 8, and misses). About half of those references are our estimates from the dose that saturates a face, whereas the calculation is for its best site. The 12 chances that H₂ or CH₄ reacts at a collision with a metal were 1.6 decades off, too high in 12, which passes (rev-vdW-DF2 was 1.0 decades off, too high in 10, and passes). The 43 full layers' densities were 27% off, which misses. On metals the outcome was right for 42 of 43 molecules that react on heating, and 18 of 27 that leave whole, which misses. Another 5 of its slowest cases hadn't ended. No rate was checked for a precursor of Mo, Ru or Hf, on a native oxide, or for any precursor on a layer. The Si₃N₄ slab isn't in its lowest form. The values here count from the slab as it was prepared, unless they say otherwise.", "definitions": "Energies are electronic ones, in eV, with no zero-point term. A binding energy, a top and a reaction energy count from the surface and the molecule apart, and are negative where they lie lower. A reaction's top is its highest saddle, or what stands in for one, and its products may lie higher still. Its barrier is that top above the whole molecule's bound state, as it's given. No barrier was searched between that state and the gas or a path's start, so the desorption barrier is taken as the binding's size. A reaction's values are those of the site where its path was followed, and its product may lie lower at another. A table of the fastest reaction's rates takes each method's own fastest at each temperature. But on a layer each reaction's way in from the gas was followed too, and gives the top where it's the harder step. A layer's loss counts from the intact layer, with any co-reactant apart. It's that of one of the better-held molecules, so a weaker one may go sooner, and the last ones later. A method that has no value for it is given r²SCAN+rVV10's in the fates. Those and the uptakes are a freshly dosed layer's, before any co-reactant. A star marks what is bound to the surface, and ·H a molecule or ligand that has taken up a hydrogen.", "rates": {"about": "Rates are by transition-state theory, from each named method's energies on r²SCAN+rVV10's structures, with a value for each temperature. The spread is the range of the methods' logarithms. rev-vdW-DF2 and optB88-vdW are close kin, so their agreement shows little. Gases are ideal, with their translation, rigid rotation, symmetry number and spin. Calculated vibrations are r²SCAN+rVV10's harmonic ones, of the whole molecule and of the surface's light atoms that it engages. A small imaginary one counts as real, and any under 50 cm⁻¹ is raised to that. Vibrations from the clean face are r²SCAN+rVV10's harmonic ones for the same sort of state without the inhibitor, so they leave out any entropy that crowding takes. Estimated vibrations come from a rule of ours, which turns a gas's rigid motions into soft vibrations and is fitted to calculated ones, so their prefactors are only typical ones. On 919 calculated states, most of them outside that fit, it misses the free energy's thermal part by 12% on average (about 13-fold in a rate at 280 °C), and by far more with bulky ligands, so it's shifted to match a like calculated state where there is one. Every site is taken to cover 0.2 nm², to match the calculated one, to ignore its neighbours and to trap each molecule that strikes it while it's empty. Desorption follows from that by detailed balance. “At once” marks a constant over kT/h, about 10¹³ s⁻¹, where this theory fails and no spread is given. A reaction's rate is how fast an unreacted site is converted for good, if that were its only reaction. A product can fall back until its by-product leaves, or until a further step uses it up, which is assumed to take a second. Only the time that a site spends unreacted is counted, so a rate can exceed that step's. A reaction with no barrier, whose product lies below the bound molecule, is taken straight from the gas, with no wait as that molecule, so its rate is an upper limit. A layer's group that leaves as a molecule counts as lost only once it's in the gas. An H atom that splits off an arriving molecule on a metal is assumed not to return. The rate includes the wait for a molecule, so it can't exceed the collisions, and methods that all reach that limit may still differ on the barrier. Tunnelling, other conformers and a weakly bound molecule's free gliding are left out, so the spread isn't the whole error. These are single steps on an ideal face, and not rates of growth.", "celsius": [250, 400, 550], "pressures_Pa": {"inhibitor": 100, "co-reactant": 100}}, "surfaces": {"Mo(110)": {"is": "bare Mo(110)", "work_function_eV": {"r²SCAN+rVV10": 4.74}}, "Si₃N₄": {"is": "amorphous Si₃N₄ with 4.3 NH₂ and 4.3 NH per nm²", "note": "This is one patch of 1.2 nm² of one glass, whose sites differ from each other and from other patches'. Its top has tetrahedra that share an edge, which may be unusually reactive.", "slab's_band_edges_from_the_vacuum_eV": {"r²SCAN+rVV10": {"highest_filled": -4.53, "lowest_empty": -0.76}, "HSE06-D3(BJ)": {"highest_filled": -5.15, "lowest_empty": -0.75}}}}, "precursor_on_the_clean_surfaces": {"Mo(110)": {"cell": "1.12 nm², 64 atoms before the gas, 3×3 k-points and 510 eV", "doubts": ["Some of these results are doubtful; see the notes after them."], "whole_molecule": {"held_by": "4 bonds between its Mo and the face's Mo and 8 bonds between its Cl and the face's Mo", "shortest_distances_Å": {"its Mo to the face's Mo": 2.58, "its Cl to the face's Mo": 2.41}, "its_most_stretched_bond": "Mo–Cl, by 16%", "bader_charge_of_the_bound_molecule_e": -1.8, "binding_energy_eV": {"r²SCAN+rVV10": -6.78, "rev-vdW-DF2": -6.31, "optB88-vdW": -6.23, "spread": "0.55 eV (8%)"}, "vibrations": "calculated", "desorption": {"log10_prefactor_per_second_at_400_C": 17.4, "log10_rate_constant_per_second": {"r²SCAN+rVV10": [-46.6, -32.3, -23.3], "rev-vdW-DF2": [-42.0, -28.8, -20.4], "optB88-vdW": [-41.3, -28.2, -19.9], "spread": [5.3, 4.1, 3.4]}}}, "fastest_reaction_by_r²SCAN+rVV10_at_400_C": {"equation": "MoCl₅ → MoCl₄* + Cl*", "doubts": ["Some of these results are doubtful; see the notes after them."], "sort": "scission of its Mo–Cl bond", "bader_charge_of_the_gas's_atoms_at_its_end_e": -2.19, "reaction_energy_eV": {"r²SCAN+rVV10": -7.56, "rev-vdW-DF2": -6.98, "optB88-vdW": -6.85, "spread": "0.71 eV (9%)"}, "vibrations": "calculated", "notes_on_the_results": {"doubts": ["No barrier was found on the path to its product, so its rate is an upper limit."]}}, "notes_on_the_results": {"doubts": ["The search for poses also met a reacted state (MoCl₅ → MoCl₃* + Cl* + Cl*) at about -7.7 eV in r²SCAN+rVV10, below the bound molecule and every product on the surface that is given. No path to it is given, so the molecule may be held more firmly than these values and rates suggest."]}}, "Si₃N₄": {"cell": "1.16 nm², 105 atoms before the gas, 1×1 k-points and 510 eV", "doubts": ["Some of these results are doubtful; see the notes after them."], "whole_molecule": {"held_by": "1 bond between its Mo and the face's N and 2 hydrogen bonds between its Cl and the face's H", "shortest_distances_Å": {"its Mo to the face's N": 1.88, "its Cl to the face's H": 2.08}, "its_most_stretched_bond": "Mo–Cl, by 10%", "bader_charge_of_the_bound_molecule_e": -0.68, "binding_energy_eV": {"r²SCAN+rVV10": -2.49, "rev-vdW-DF2": -2.27, "optB88-vdW": -2.47, "HSE06-D3(BJ)": -2.83, "spread": "0.56 eV (22%)"}, "vibrations": "calculated", "desorption": {"log10_prefactor_per_second_at_400_C": 18.3, "log10_rate_constant_per_second": {"r²SCAN+rVV10": [-4.3, 0.8, 3.9], "rev-vdW-DF2": [-2.2, 2.4, 5.2], "optB88-vdW": [-4.1, 0.9, 4.1], "HSE06-D3(BJ)": [-7.5, -1.8, 1.9], "spread": [5.3, 4.2, 3.3]}}}, "fastest_reaction_by_r²SCAN+rVV10_at_400_C": {"equation": "N–H* + MoCl₅ → N–MoCl₄* + HCl", "sort": "exchange of its Cl with the face's N–H", "lengths_at_its_top_Å": {"N–H, parting": 3.25, "Mo–Cl, parting": 3.53, "Mo–N, forming": 1.92}, "vibrations": "calculated", "log10_prefactor_per_second_at_400_C": 12.4, "notes_on_the_results": {"doubts": ["At its path's end the HCl has given its proton to another atom, so its desorption energy includes its forming again."]}}, "other_reactions": [{"equation": "MoCl₅ → MoCl₅*, with new covalent bonds", "r²SCAN+rVV10": {"reaction_energy_eV": -1.59}, "notes_on_the_results": {"doubts": ["At 400 °C its product mostly falls back."]}}], "notes_on_the_results": {"doubts": ["One of the face's protons moved to, or well towards, another atom under the bound molecule. The binding includes that, and no barrier to it was searched for."]}}}, "inhibitor_on_the_clean_surfaces": {"Mo(110)": {"cell": "1.12 nm², 64 atoms before the gas, 3×3 k-points and 510 eV", "whole_molecule": {"held_by": "1 bond between its N and the face's Mo and 9 bonds between its C and the face's Mo", "shortest_distances_Å": {"its N to the face's Mo": 2.08, "its C to the face's Mo": 2.2}, "its_most_stretched_bond": "C–N, by 6%", "bader_charge_of_the_bound_molecule_e": -1.15, "binding_energy_eV": {"r²SCAN+rVV10": -3.17, "rev-vdW-DF2": -2.86, "optB88-vdW": -2.65, "spread": "0.52 eV (16%)"}, "vibrations": "calculated", "desorption": {"log10_prefactor_per_second_at_400_C": 17.9, "log10_rate_constant_per_second": {"r²SCAN+rVV10": [-12.4, -5.6], "rev-vdW-DF2": [-9.4, -3.3, 0.6], "optB88-vdW": [-7.4, -1.7, 1.8]}}}, "fastest_reaction_by_r²SCAN+rVV10_at_400_C": {"equation": "pyridine → C₅H₄N* + H*, by C–H scission", "doubts": ["Some of these results are doubtful; see the notes after them."], "sort": "scission of one of its C–H bonds", "lengths_at_its_top_Å": {"C–H, parting": 1.66}, "bader_charge_of_the_gas's_atoms_at_its_end_e": -1.78, "barrier_eV": {"r²SCAN+rVV10": 0.82, "rev-vdW-DF2": 0.76, "optB88-vdW": 0.78, "spread": "0.06 eV (7%)"}, "top_eV": {"r²SCAN+rVV10": -2.35, "rev-vdW-DF2": -2.1, "optB88-vdW": -1.87, "spread": "0.48 eV (20%)"}, "reaction_energy_eV": {"r²SCAN+rVV10": -3.29, "rev-vdW-DF2": -2.95, "optB88-vdW": -2.74, "spread": "0.55 eV (17%)"}, "vibrations": "calculated", "log10_prefactor_per_second_at_400_C": 13.5, "notes_on_the_results": {"doubts": ["By r²SCAN+rVV10 at 400 °C its H could return within a second, so its rate holds only if that H is carried off."]}}, "log10_rate_of_the_fastest_reaction_per_site_per_second": {"r²SCAN+rVV10": [5.4, 5.4, 5.3], "rev-vdW-DF2": [5.4, 5.4, 5.3], "optB88-vdW": [5.4, 5.4, 5.3], "spread": [0.0, 0.0, 0.0]}}, "Si₃N₄": {"cell": "1.16 nm², 105 atoms before the gas, 1×1 k-points and 510 eV", "whole_molecule": {"held_by": "1 bond between its N and the face's Si", "shortest_distances_Å": {"its N to the face's Si": 2.22}, "bader_charge_of_the_bound_molecule_e": 0.0, "binding_energy_eV": {"r²SCAN+rVV10": -0.68, "rev-vdW-DF2": -0.63, "optB88-vdW": -0.75, "HSE06-D3(BJ)": -0.72, "ωB97M-V": -0.72, "spread": "0.12 eV (18%)"}, "vibrations": "calculated", "desorption": {"log10_prefactor_per_second_at_400_C": 16.7, "log10_rate_constant_per_second": {"r²SCAN+rVV10": [11.6, 12.8, "at once"], "rev-vdW-DF2": [12.1, "at once", "at once"], "optB88-vdW": [10.9, 12.2, 13.0], "HSE06-D3(BJ)": [11.2, 12.5, "at once"], "ωB97M-V": [11.2, 12.5, 13.2], "spread": [1.2, null, null]}}}, "reactions": "None was found, of the sorts that are searched."}}, "inhibitor_layers": {"Mo(110)": {"form": "a layer of C₅H₄N from pyridine, held by N–Mo and C–Mo bonds (pyridine → C₅H₄N* + ½ H₂)", "molecules_in_the_cell": 7, "molecules_per_nm2": 4.6, "height_Å": 5.1, "bonds_to_the_face": {"C–Mo": {"for_each_molecule": 2.7, "mean_Å": 2.32}, "N–Mo": {"for_each_molecule": 2.3, "mean_Å": 2.28}}, "share_of_the_face_hidden_from_above": 0.93, "widest_opening_from_above_Å": 1.1, "energy_of_adding_the_first_eV": {"r²SCAN+rVV10": -2.46, "rev-vdW-DF2": -2.28, "optB88-vdW": -2.1, "spread": "0.36 eV (15%)"}, "loss_by_H₂": {"equation": "C₅H₄N* + H₂ → pyridine + H*", "doubts": ["Some of these results are doubtful; see the notes after them."], "top_eV": {"rev-vdW-DF2": 0.14, "optB88-vdW": 0.24}, "reaction_energy_with_the_by_product_in_the_gas_eV": {"r²SCAN+rVV10": 0.96, "rev-vdW-DF2": 0.82, "optB88-vdW": 0.85, "spread": "0.14 eV (15%)"}, "vibrations": "calculated", "log10_rate_per_molecule_per_second": {"r²SCAN+rVV10": [-5.9, -0.7, 1.7], "rev-vdW-DF2": [-2.7], "optB88-vdW": [-2.4, 1.1, 1.9]}, "notes_on_the_results": {"doubts": ["Its path passes through a minimum at -1.45 eV in r²SCAN+rVV10, and its rate includes the wait there, with another state's vibrations standing in for that minimum's.", "Its saddle is DFT's version of a proposed path's top, and wasn't joined to the reactants and the product, so a higher one may lie on the way.", "The saddle relaxes back to a split H₂, whose energy is known only in r²SCAN+rVV10. The other methods' rates shift that by their median difference in 35 like losses on this face.", "The layer is crowded, in that its weakest molecule gains 1.4 eV less than a lone one in r²SCAN+rVV10. Any one molecule's loss can relieve that, so a fast loss may only thin the layer."]}}}, "Si₃N₄": {"no_layer": "No layer was built, since by r²SCAN+rVV10 the whole molecule leaves within a second even at 100 °C, and no reaction that was found would leave a lasting product within an hour at 1 kPa and up to 400 °C."}}, "precursor_on_a_full_layer": {"Mo(110)": {"cell": "1.54 nm², with 158 atoms in the slab and its layer, 2×2 k-points and a cutoff of 510 eV", "doubts": ["Some of these results are doubtful; see the notes after them."], "not_searched": ["No further reaction was searched, since in the learned potential the precursor reacts freely with the face itself."], "whole_molecule": {"held_by": "the charge that it has traded with the surface, with no bond or hydrogen bond, going by distances", "shortest_distances_Å": {"its Cl to an inhibitor's H": 2.54}, "bader_charge_of_the_bound_molecule_e": -0.9, "binding_energy_eV": {"r²SCAN+rVV10": -2.51, "rev-vdW-DF2": -2.02, "optB88-vdW": -2.28, "spread": "0.49 eV (20%)"}, "vibrations": "estimated", "desorption": {"log10_prefactor_per_second_at_400_C": 16.8, "log10_rate_constant_per_second": {"r²SCAN+rVV10": [-6.0, -0.9, 2.3], "rev-vdW-DF2": [-1.2, 2.8, 5.4], "optB88-vdW": [-3.7, 0.9, 3.8], "spread": [4.8, 3.7, 3.1]}}}, "fastest_reaction_by_r²SCAN+rVV10_at_400_C": {"equation": "MoCl₅ → MoCl₄* + Cl*, where the product has changes beyond this equation (1 more Cl parted from the Mo)", "doubts": ["Some of these results are doubtful; see the notes after them."], "sort": "scission of its Mo–Cl bond", "reaction_energy_eV": {"r²SCAN+rVV10": -2.32, "rev-vdW-DF2": -1.68, "optB88-vdW": -1.66, "spread": "0.66 eV (28%)"}, "vibrations": "from the clean face and estimated", "notes_on_the_results": {"doubts": ["No barrier was found on the path to its product. By r²SCAN+rVV10 at 400 °C its product mostly falls back, so its rate rests on the assumed further step, and would be higher if that is quicker.", "That nothing hinders its way from the gas is the learned potential's finding alone.", "Other bonds changed too, or an inhibitor was pushed up, and the energies include that."]}}, "note_on_the_rates": "They take the molecule to wait as the bound ion, whose coverage isn't known. An empty site's rate, which is an upper limit, has a log10 of 2.3 at 400 °C in r²SCAN+rVV10.", "log10_rate_of_the_fastest_reaction_per_site_per_second": {"r²SCAN+rVV10": [-3.0, -2.4], "rev-vdW-DF2": [-4.4, -3.7, -4.6], "optB88-vdW": [-7.1, -5.8, -5.2]}, "notes_on_the_results": {"doubts": ["The bound precursor is partly or wholly an ion, with no bond to the face or the layer. Such ions repel, so this binding holds only for about one to a cell, and doesn't show that they would fill the sites. No hybrid checked that transfer of charge, which semilocal functionals tend to overstate."]}}}, "precursor_on_a_layer_with_one_molecule_missing": {"Mo(110)": {"cell": "1.54 nm², with 148 atoms in the slab and its layer, 2×2 k-points and a cutoff of 510 eV", "doubts": ["Some of these results are doubtful; see the notes after them."], "not_searched": ["No further reaction was searched, since in the learned potential the precursor reacts freely with the face itself."], "whole_molecule": {"held_by": "the charge that it has traded with the surface, with no bond or hydrogen bond, going by distances", "shortest_distances_Å": {"its Cl to the face's Mo": 3.49}, "bader_charge_of_the_bound_molecule_e": -0.99, "binding_energy_eV": {"r²SCAN+rVV10": -2.58, "rev-vdW-DF2": -1.99, "optB88-vdW": -2.3, "spread": "0.59 eV (23%)"}, "vibrations": "estimated", "desorption": {"log10_prefactor_per_second_at_400_C": 16.8, "log10_rate_constant_per_second": {"r²SCAN+rVV10": [-6.6, 1.9], "rev-vdW-DF2": [-1.0, 3.0, 5.5], "optB88-vdW": [-3.9, 0.7, 3.6]}}}, "fastest_reaction_by_r²SCAN+rVV10_at_400_C": {"equation": "MoCl₅ → MoCl₄* + Cl*", "doubts": ["Some of these results are doubtful; see the notes after them."], "sort": "scission of its Mo–Cl bond", "reaction_energy_eV": {"r²SCAN+rVV10": -3.24, "optB88-vdW": -2.65}, "vibrations": "from the clean face and estimated", "notes_on_the_results": {"doubts": ["No barrier was found on the path to its product, so its rate is an upper limit.", "That nothing hinders its way from the gas is the learned potential's finding alone."]}}, "log10_rate_of_the_fastest_reaction_per_site_per_second": {"r²SCAN+rVV10": [4.1, 4.1, 4.0], "rev-vdW-DF2": [4.1, 3.9, 1.1], "optB88-vdW": [4.1, 4.0]}, "other_reactions": [{"equation": "MoCl₅ → its products* (Mo–Cl parted)", "doubts": ["Some of these results are doubtful; see the notes after them."], "r²SCAN+rVV10": {"reaction_energy_eV": -2.87}, "notes_on_the_results": {"doubts": ["No barrier was found.", "That nothing hinders its way from the gas is the learned potential's finding alone.", "Its product has a MoCl₄ with no bond to the face or the layer. Whether that would stay wasn't calculated."]}}], "notes_on_the_results": {"doubts": ["The bound precursor is partly or wholly an ion, with no bond to the face or the layer. Such ions repel, so this binding holds only for about one to a cell, and doesn't show that they would fill the sites. No hybrid checked that transfer of charge, which semilocal functionals tend to overstate."]}}}, "comparison": {"about": "These are calculated steps on ideal slabs, and no forecast of whether or where a film grows, even where the methods agree. A rule that we built on such steps called 22 of 50 published cases of selective deposition rightly (44%), where always saying “no selectivity” gets 25. What follows comes from the same states as the rates above. The precursor's uptake is how often an empty site gains it for at least a second. Where the bound molecule stays that long, every collision is assumed to count, less any that a calculated saddle before that state turns back. Otherwise it's the collisions times the chance of its likeliest reaction that leaves its central atom there. It has a range where a product can fall back or carry that atom off, or where the whole molecule, if it ignored its neighbours, would fill most sites but leaves within a second, as the further step that uses that state up takes a second or no time. Where r²SCAN+rVV10 has a by-product leave within that second, its calculated exit is the further step, and gives no range. By our own criterion the inhibitor stays where a lone molecule takes the layer's form within 100 s at 100 Pa, and then can't return to the gas within a second. A form that loses an H to a metal, or an acidic one to a bare metallic nitride's N or a metal's adsorbed O (whose hop to the metal is assumed), stays instead unless it's over 0.2 eV uphill in free energy, with that H adsorbed or gone as H₂ at 0.1 Pa, and always where we lack the H's energy. The layer is then taken to be complete, unless heat removes one of its molecules, or takes one over the top of a scission on a metal (other than a β hydrogen's), within a second, which may only thin it, and the precursor then has no rate. Nor has it where a form that wouldn't last crosses such a top, or loses one of two fragments other than H, sooner than it returns to the gas. Otherwise, where no form stays the surface is taken to be clean, though a few molecules may still break there, and where only another form does, whose layer wasn't calculated, the precursor has no rate. A layer is full by our own cut-off on what a further molecule gains, and a missing molecule's site is as it was before the inhibitor came. Further bonds, cross-links and reactions of a molecule's leftover ligands are left out, and only a few sorts of loss were searched. A form that has given off a by-product is assumed not to return, though on a hydroxylated oxide it might, by taking a neighbouring OH's proton.", "the_inhibitor's_fate": {"Mo(110)": {"note": "These leave out its decomposition, which has no calculated rate.", "r²SCAN+rVV10": ["stays unless it decomposes", "stays unless it decomposes", "stays unless it decomposes"], "rev-vdW-DF2": ["stays unless it decomposes", "stays unless it decomposes", "stays unless it decomposes"], "optB88-vdW": ["stays unless it decomposes", "stays unless it decomposes", "stays unless it decomposes"]}, "Si₃N₄": {"r²SCAN+rVV10": ["doesn't stay", "doesn't stay", "doesn't stay"], "rev-vdW-DF2": ["doesn't stay", "doesn't stay", "doesn't stay"], "optB88-vdW": ["doesn't stay", "doesn't stay", "doesn't stay"], "HSE06-D3(BJ)": ["doesn't stay", "doesn't stay", "doesn't stay"], "ωB97M-V": ["doesn't stay", "doesn't stay", "doesn't stay"]}}, "log10_of_the_precursor's_uptake_on_Mo(110)_over_that_on_Si₃N₄": {"without the inhibitor": {"r²SCAN+rVV10": [0.0, 0.1, 0.5], "rev-vdW-DF2": [0.0, 0.5, "0.4 to 1.4"], "optB88-vdW": [0.0, 0.0]}}, "at_400_C": {"the inhibitor": "By r²SCAN+rVV10, on Mo(110) the inhibitor stays unless it decomposes, and on Si₃N₄ it doesn't stay. On Mo(110) H₂ removes a better-held molecule of the layer in very roughly 10^1 s (C₅H₄N* + H₂ → pyridine + H*, +1.0 eV), which may only thin it, as it's crowded. What that leaves can differ from the calculated gap. On Mo(110) no rate is given for the layer's loss by heat. The film's own surface is like Mo(110), so in this model further doses of the inhibitor would fare on the film as they do there.", "without the inhibitor": "By r²SCAN+rVV10, on Mo(110) the precursor binds by 6.8 eV and stays, and is assumed to be taken up at every collision, which is an upper limit, as any barrier on its way in is left out. On Si₃N₄ the precursor is taken up by reacting (N–H* + MoCl₅ → N–MoCl₄* + HCl), at about 10^4 s⁻¹. On Si₃N₄ that uptake is an empty site's, but most sites hold the whole molecule, and so react at about 10^2 s⁻¹. Its calculated uptake is within tenfold on the two by all 3 methods. It's over 1 s⁻¹ on both by all 3 methods."}}}